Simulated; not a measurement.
{"formula": "FrVCl3", "space_group": "P6_3/mmc", "property": "band gap", "method": {"name": "HSE06, without phonons or spin–orbit coupling, but for the values that name the coupling", "program": "dft", "known_error": "In our tests on 44 magnetic insulators of 3d metals, HSE06 missed the measured gap, mostly an edge of absorption, by 0.7 eV on average, and was usually too wide."}, "notes": ["Whether the gap is direct is judged in the zone of the magnetic cell, which is twice as large as the crystal's primitive cell and folds its bands.", "Excitations within a partly filled d shell can absorb light far below this gap.", "That is with the moments along c, and is only an estimate, since a magnet's band edges may be other states in the two methods.", "The remaining notes are on the crystal's structure and ground state.", "Nearly all the compounds of Fr from which the hull is built are copies of like elements' compounds, so a missing competing phase is likelier than usual.", "r²SCAN+U+rVV10 can choose the wrong magnetic order, or give one to a crystal that really has none."], "values": {"band_gap_eV": 4.37, "gap_type": "indirect", "least_direct_gap_eV": 4.44, "band_gap_with_spin_orbit_eV": 4.37, "sizes_of_the_largest_moments_within_atomic_spheres_μB": {"V": 2.45}}, "structure": {"cell": {"a": 7.288, "c": 6.029}, "sites": [["Fr", "2c", "1/3", "2/3", 0.25], ["V", "2a", 0, 0, 0], ["Cl", "6h", 0.8428, 0.6856, 0.25]], "relaxed_in": "r²SCAN+U+rVV10 (U = 1 eV on V)", "starting_structure": "a guess, made by putting other elements into another crystal's structure, with its cell estimated from like compounds, by learned potentials and a fit to DFT's volumes"}, "ground_state": {"method": "r²SCAN+U+rVV10", "program": "dft", "energy_above_hull_meV_per_atom": 0, "band_gap_eV": 3.34, "band_gap_with_spin_orbit_eV": 3.33, "magnetic_order": "antiferromagnetic"}, "notes_on_the_results": {"notes": ["Spin–orbit coupling doesn't change the gap in r²SCAN+U+rVV10 on this structure, and so is taken not to change HSE06's."]}, "run_times": {"this_property": ["HSE06 single point with band energies (20 atoms, 8 k-points, bands at 4 k-points, spin-polarised): 56 s on 32 vCPUs (Intel Xeon)."]}}